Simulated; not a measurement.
{"formula": "Sc11Nb3O24", "space_group": "P1", "property": "relaxed structure and formation energy", "method": {"name": "r²SCAN", "program": "dft", "known_error": "On oxides and halides in our tests, it missed measured formation enthalpies by 0.07 eV per atom and volumes by 1% on average. Its competing phases and elements may have used any of our builds. Put on one zero, their energies agreed within 0.13 meV per atom in nine of ten, but about one magnetic run in fifty ended in another state."}, "notes": ["A learned potential took the relaxation's first steps, and DFT finished it. No distortion of lower symmetry was looked for, except any that an order of spins or orbitals brings, so the crystal may be unstable against one.", "The hull is built from a list of measured and predicted phases of these elements, in the same method. Most of those were relaxed by a learned potential and then loosely by DFT, which in a few left the potential's cell as it was.", "In our tests the cohesive energies of 22 transition metals missed by 0.4 eV per atom on average, and a compound carries its elements' errors in proportion.", "A label such as Sc1 counts that element's sites, in the structure's order.", "The formation energy is relative to hcp Sc (ferromagnetic in r²SCAN, unlike the real metal; the moments lower that metal by about 40 meV per Sc atom), bcc Nb and O₂ molecules.", "The relaxed crystal is itself among the listed phases, one from the Materials Project.", "In a wide-gap oxide of Ti, V, Nb, Ta, Mo or W, the gap in r²SCAN is typically 0 to 15% below the measured edge of absorption, by our tests."], "values": {"formation_energy_eV_per_atom": -3.61, "energy_above_hull_meV_per_atom": 12, "cohesive_energy_eV_per_atom": 7.08, "band_gap_eV": 3.47, "gap_is_direct": false, "least_direct_gap_eV": 3.49, "density_g_per_cm3": 4.47, "volume_Å3_per_atom": 11.32, "magnetic_order": "none", "dimensions_of_bonding": 3, "is_polar": true, "nearest_neighbours_Å": {"Nb–O": 1.9, "Sc–O": 2.01}, "neighbours": {"Sc1, Sc3, Sc4, Sc5, Sc7, Sc8, Sc11, Sc12, Sc13, Sc14, Sc15, Sc17, Sc20 and Sc21": "7 O (6 at 2.01 to 2.26 and 1 at 2.59 to 2.87 Å)", "Sc2": "6 O at 2.05 to 2.13 Å [ScO₆ octahedron, angles 75 to 104°]", "Sc6, Sc16 and Sc18": "7 O (6 at 2.05 to 2.26 and 1 at 2.59 to 2.63 Å)", "Sc9, Sc10, Sc19 and Sc22": "7 O at 2.02 to 2.51 Å", "Nb1 and Nb5": "7 O (6 at 1.93 to 2.18 and 1 at 2.49 to 2.56 Å)", "Nb2, Nb3 and Nb6": "6 O at 1.90 to 2.15 Å [NbO₆ octahedron, uneven bonds, angles 77 to 99°]", "Nb4": "7 O at 1.94 to 2.34 Å", "O1, O13, O16, O22, O25, O26, O40 and O46": "1 Nb at 1.93 to 2.08 Å and 3 Sc at 2.09 to 2.41 Å", "O2, O5, O7, O11, O15, O17, O18, O19, O20, O27, O32, O41, O42 and O43": "1 Nb at 1.90 to 2.00 Å and 3 Sc (2 at 2.08 to 2.23 and 1 at 2.59 to 2.87 Å)", "O3, O4, O9, O10, O12, O14, O28, O35, O37, O38 and O48": "4 Sc at 2.01 to 2.20 Å", "O6 and O29": "2 Nb at 1.97 to 2.15 Å and 2 Sc (1 at 2.16 to 2.23 and 1 at 2.61 to 2.78 Å)", "O8 and O34": "3 Sc at 2.05 to 2.11 Å and 1 Nb at 2.34 to 2.49 Å", "O21, O24, O45 and O47": "3 Sc at 2.05 to 2.26 Å and 1 Nb at 2.06 to 2.11 Å", "O23 and O33": "3 Sc at 2.05 to 2.14 Å and 1 Nb at 2.18 to 2.19 Å", "O30": "2 Nb at 2.04 and 2.56 Å and 2 Sc at 2.13 and 2.14 Å", "O31": "2 Nb at 2.02 and 2.05 Å and 2 Sc at 2.17 and 2.79 Å", "O36": "4 Sc at 2.05 to 2.22 Å", "O39": "1 Nb at 1.98 Å and 3 Sc (1 at 2.17, 1 at 2.19 and 1 at 2.51 Å)", "O44": "4 Sc (3 at 2.07 and 1 at 2.36 Å)"}, "shortest_distances_of_other_pairs_Å": {"Sc–Sc": 3.23, "Sc–Nb": 3.3, "Nb–Nb": 3.49}, "lowest_mixture_of_other_formulas": [{"formula": "Sc2O3", "space_group": "Ia-3", "share_of_atoms": 0.526, "formation_energy_eV_per_atom": -3.857, "structure_is_from": "the Materials Project"}, {"formula": "ScNbO4", "space_group": "P2/c", "share_of_atoms": 0.474, "formation_energy_eV_per_atom": -3.36, "structure_is_from": "the Materials Project"}], "energy_above_that_mixture_meV_per_atom": 12}, "structure": {"cell": {"a": 6.071, "b": 6.115, "c": 23.563, "alpha": 92.93, "beta": 92.93, "gamma": 99.26}, "sites": [["Sc", "1a", 0, 0, 0], ["Sc", "1a", 0.0055, 0.8263, 0.1546], ["Sc", "1a", 0.0232, 0.6618, 0.3032], ["Sc", "1a", 0.0427, 0.3941, 0.5692], ["Sc", "1a", 0.0479, 0.1536, 0.8674], ["Sc", "1a", 0.2276, 0.7498, 0.687], ["Sc", "1a", 0.234, 0.5146, 0.9823], ["Sc", "1a", 0.2733, 0.8998, 0.5533], ["Sc", "1a", 0.2733, 0.4138, 0.1175], ["Sc", "1a", 0.3013, 0.6387, 0.8267], ["Sc", "1a", 0.477, 0.0064, 0.9364], ["Sc", "1a", 0.4869, 0.7766, 0.2312], ["Sc", "1a", 0.5118, 0.5088, 0.4986], ["Sc", "1a", 0.5145, 0.1569, 0.8043], ["Sc", "1a", 0.5517, 0.6571, 0.3664], ["Sc", "1a", 0.7315, 0.2608, 0.1857], ["Sc", "1a", 0.7381, 0.0229, 0.4815], ["Sc", "1a", 0.7719, 0.4114, 0.0548], ["Sc", "1a", 0.8048, 0.1451, 0.326], ["Sc", "1a", 0.8108, 0.91, 0.6149], ["Sc", "1a", 0.9805, 0.5099, 0.4354], ["Sc", "1a", 0.9827, 0.2716, 0.7312], ["Nb", "1a", 0.2561, 0.2452, 0.2491], ["Nb", "1a", 0.2724, 0.0849, 0.404], ["Nb", "1a", 0.5113, 0.3189, 0.6517], ["Nb", "1a", 0.5437, 0.8928, 0.0755], ["Nb", "1a", 0.7535, 0.7491, 0.7492], ["Nb", "1a", 0.7675, 0.5817, 0.9041], ["O", "1a", 0.0245, 0.6197, 0.7584], ["O", "1a", 0.0499, 0.5076, 0.8791], ["O", "1a", 0.0536, 0.7042, 0.608], ["O", "1a", 0.0845, 0.3039, 0.0453], ["O", "1a", 0.1282, 0.1694, 0.172], ["O", "1a", 0.1532, 0.1177, 0.3217], ["O", "1a", 0.1628, 0.7614, 0.3865], ["O", "1a", 0.1593, 0.8335, 0.2342], ["O", "1a", 0.1938, 0.6028, 0.5061], ["O", "1a", 0.2252, 0.2024, 0.946], ["O", "1a", 0.2327, 0.407, 0.6796], ["O", "1a", 0.2357, 0.3003, 0.7982], ["O", "1a", 0.2945, 0.865, 0.0103], ["O", "1a", 0.2966, 0.9541, 0.8564], ["O", "1a", 0.3054, 0.7625, 0.1238], ["O", "1a", 0.3386, 0.536, 0.2941], ["O", "1a", 0.3734, 0.4078, 0.4135], ["O", "1a", 0.388, 0.0683, 0.4811], ["O", "1a", 0.4028, 0.0089, 0.6422], ["O", "1a", 0.4027, 0.3687, 0.5769], ["O", "1a", 0.4438, 0.8414, 0.7572], ["O", "1a", 0.4663, 0.6496, 0.9218], ["O", "1a", 0.4731, 0.4564, 0.1962], ["O", "1a", 0.4883, 0.555, 0.0481], ["O", "1a", 0.5304, 0.1952, 0.1043], ["O", "1a", 0.5327, 0.1291, 0.2585], ["O", "1a", 0.5559, 0.0115, 0.3788], ["O", "1a", 0.5919, 0.8156, 0.5481], ["O", "1a", 0.6299, 0.6677, 0.6707], ["O", "1a", 0.6456, 0.3273, 0.7331], ["O", "1a", 0.6525, 0.6142, 0.822], ["O", "1a", 0.6539, 0.2591, 0.8876], ["O", "1a", 0.6823, 0.0989, 0.0081], ["O", "1a", 0.6976, 0.9175, 0.1693], ["O", "1a", 0.7291, 0.71, 0.446], ["O", "1a", 0.7413, 0.8057, 0.296], ["O", "1a", 0.791, 0.3635, 0.505], ["O", "1a", 0.8019, 0.4606, 0.3561], ["O", "1a", 0.8102, 0.2613, 0.632], ["O", "1a", 0.8316, 0.0376, 0.7946], ["O", "1a", 0.852, 0.8461, 0.0719], ["O", "1a", 0.8632, 0.9067, 0.9145], ["O", "1a", 0.8897, 0.568, 0.9808], ["O", "1a", 0.9134, 0.488, 0.1365], ["O", "1a", 0.9455, 0.3479, 0.2563], ["O", "1a", 0.9725, 0.1528, 0.421], ["O", "1a", 0.9734, 0.9499, 0.6994], ["O", "1a", 0.998, 0.0534, 0.5482]], "relaxed_in": "r²SCAN", "before_relaxation": {"source": "a calculated one from the Materials Project", "space_group": "P1", "cell": {"a": 6.138, "b": 6.168, "c": 23.821, "alpha": 92.98, "beta": 92.89, "gamma": 99.26}, "sites": [["Sc", "1a", 0, 0, 0], ["Sc", "1a", 0.003, 0.8221, 0.1547], ["Sc", "1a", 0.0188, 0.6569, 0.3035], ["Sc", "1a", 0.0359, 0.3905, 0.569], ["Sc", "1a", 0.0484, 0.1511, 0.8673], ["Sc", "1a", 0.2203, 0.7467, 0.6874], ["Sc", "1a", 0.2339, 0.5131, 0.9829], ["Sc", "1a", 0.2669, 0.8943, 0.5537], ["Sc", "1a", 0.2731, 0.4108, 0.1176], ["Sc", "1a", 0.2982, 0.6375, 0.8264], ["Sc", "1a", 0.4743, 0.0053, 0.9366], ["Sc", "1a", 0.4847, 0.7728, 0.2316], ["Sc", "1a", 0.5059, 0.5076, 0.4989], ["Sc", "1a", 0.5129, 0.1555, 0.8047], ["Sc", "1a", 0.5491, 0.6522, 0.3664], ["Sc", "1a", 0.7279, 0.2582, 0.1858], ["Sc", "1a", 0.7342, 0.0192, 0.4827], ["Sc", "1a", 0.7716, 0.4077, 0.055], ["Sc", "1a", 0.799, 0.1409, 0.3259], ["Sc", "1a", 0.8068, 0.9066, 0.6149], ["Sc", "1a", 0.9711, 0.5064, 0.436], ["Sc", "1a", 0.9804, 0.2688, 0.7323], ["Nb", "1a", 0.252, 0.2407, 0.2491], ["Nb", "1a", 0.2674, 0.0802, 0.4047], ["Nb", "1a", 0.5052, 0.3151, 0.6515], ["Nb", "1a", 0.5436, 0.8903, 0.0754], ["Nb", "1a", 0.7478, 0.7448, 0.749], ["Nb", "1a", 0.7661, 0.5798, 0.9044], ["O", "1a", 0.0228, 0.6185, 0.7589], ["O", "1a", 0.048, 0.5043, 0.8783], ["O", "1a", 0.0483, 0.7004, 0.608], ["O", "1a", 0.0842, 0.3023, 0.0459], ["O", "1a", 0.1261, 0.1657, 0.1717], ["O", "1a", 0.1453, 0.1131, 0.3218], ["O", "1a", 0.1539, 0.7558, 0.3866], ["O", "1a", 0.1573, 0.8309, 0.2346], ["O", "1a", 0.1873, 0.5992, 0.5059], ["O", "1a", 0.2242, 0.2017, 0.9463], ["O", "1a", 0.2261, 0.4051, 0.6801], ["O", "1a", 0.234, 0.2974, 0.7982], ["O", "1a", 0.2926, 0.864, 0.0108], ["O", "1a", 0.296, 0.9525, 0.8567], ["O", "1a", 0.3028, 0.758, 0.1244], ["O", "1a", 0.3349, 0.5335, 0.2946], ["O", "1a", 0.3722, 0.4044, 0.4136], ["O", "1a", 0.3836, 0.0606, 0.4815], ["O", "1a", 0.3937, 0.0042, 0.6424], ["O", "1a", 0.3946, 0.3656, 0.5764], ["O", "1a", 0.4391, 0.8412, 0.7569], ["O", "1a", 0.4649, 0.6506, 0.9231], ["O", "1a", 0.4712, 0.4536, 0.1966], ["O", "1a", 0.4881, 0.5518, 0.0483], ["O", "1a", 0.529, 0.194, 0.1048], ["O", "1a", 0.5307, 0.1252, 0.259], ["O", "1a", 0.5497, 0.0054, 0.3778], ["O", "1a", 0.5862, 0.812, 0.5484], ["O", "1a", 0.6256, 0.6652, 0.6701], ["O", "1a", 0.6449, 0.3275, 0.7332], ["O", "1a", 0.6463, 0.6125, 0.8223], ["O", "1a", 0.6497, 0.256, 0.8879], ["O", "1a", 0.6818, 0.0967, 0.0083], ["O", "1a", 0.696, 0.9145, 0.17], ["O", "1a", 0.723, 0.7073, 0.4462], ["O", "1a", 0.7381, 0.8005, 0.296], ["O", "1a", 0.7838, 0.3603, 0.5052], ["O", "1a", 0.7969, 0.4561, 0.3562], ["O", "1a", 0.8027, 0.256, 0.6303], ["O", "1a", 0.8293, 0.0366, 0.795], ["O", "1a", 0.8535, 0.8457, 0.0723], ["O", "1a", 0.8663, 0.9059, 0.9149], ["O", "1a", 0.8901, 0.5634, 0.9814], ["O", "1a", 0.9096, 0.485, 0.1368], ["O", "1a", 0.9408, 0.3459, 0.2563], ["O", "1a", 0.9666, 0.1508, 0.4218], ["O", "1a", 0.9681, 0.9481, 0.6991], ["O", "1a", 0.9929, 0.0489, 0.5479]]}}, "notes_on_the_results": {"notes": ["Through its 6 to 7 O, each Sc shares edges with 4 to 8 Sc and 1 to 3 Nb, and corners with 1 to 5 Sc and 0 to 2 Nb. Through its 6 to 7 O, each Nb shares edges with 5 to 9 Sc and 0 to 1 Nb, and corners with 2 to 6 Sc and 0 to 1 Nb.", "Another structure of this formula, one from the Materials Project in space group P1 too, lies 4 meV per atom below the crystal, which counts as a tie, and has nearly the same volume.", "No moments survive from a start with parallel spins.", "The band gap is indirect, from the zone-boundary point k = (−0.5, 0.5, 0.5) to the zone-boundary point k = (0, 0, 0.5). The least direct gap lies at Γ. Here k is in the reciprocal axes of the conventional cell."]}, "run_times": {"relaxation_and_ground_state": ["The learned potential PET-MAD, first guess at the structure, which DFT may not use (76 atoms): 30 s on 4 vCPUs (AMD EPYC).", "r²SCAN single point, 2 runs (76 atoms): 56 s (16 k-points, spin-polarised) and 86 s (50 k-points) on 16 vCPUs (AMD EPYC).", "r²SCAN relaxation (76 atoms, 16 k-points, 7 steps): 92 s on 16 vCPUs (AMD EPYC).", "r²SCAN single point with band energies, 2 runs (76 atoms, 16 k-points): 97 s (bands at 51 k-points) and 1.8 min (bands at 62 k-points) on 16 vCPUs (AMD EPYC).", "Together these used 2.0 vCPU-hours."]}}